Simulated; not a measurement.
{"material": "amorphous Sn₅₅Zn₃₄Ga₁₁ oxide", "family": "amorphous oxide semiconductors", "design": {"base": "Sn", "second": "Zn", "second_percent": 34, "third": "Ga", "third_percent": 11, "fourth": null, "fourth_percent": 0}, "nominal_atomic_percent": {"Ga": 4.22, "O": 61.61, "Sn": 21.11, "Zn": 13.05}, "method": "One cell of this glass, which learned potentials quenched from the melt and DFT then relaxed. One cell's values scatter about the glass's. Springs kept the hot anions from pairing. So fast a quench leaves more disorder than a real glass has, and the composition may really crystallise or unmix. VASP then calculated the cells in r²SCAN+rVV10 at one k-point, without spin. A cell counts as relaxed if no force is over 0.15 eV/Å. A learned potential proposes how the ions follow a strain or a field, and directions in which it slides are pinned. That can leave one cell's modulus a fifth too high. The moduli are Voigt's averages, an upper bound. Neighbours are counted within 1.32 times the cation's usual distance to its three nearest anions, and their means are over the cations. The mean bond length averages each kind of bond's median. The formation energy is from the elements' crystals and molecules, whose runs had their own cutoff and k-meshes, with no correction. The electrons' responses are plain r²SCAN's. The spectrum is of independent electrons on a finer mesh, with the empty bands raised by HSE06's shift. Tauc's line is fitted where α is 30,000 to 200,000 per cm, and no gap is given where it ends well below the cells' lowest transitions. The index is at 633 nm, from ε∞ in a finite field, with that spectrum's dispersion.", "check_against_measurements": {"summary": "Against measurements on dense films and bulk glasses of oxides and oxynitrides, this method's mean error, and its root-mean-square error in a change, were: density 1% low and 5% (45 cases); Young's modulus 18% low and 21% (29 cases); index 1% high and 3% (34 cases); dielectric constant κ 3% low and 37% (76 cases); Tauc gap 13% low and 23% (31 cases, and 1 with no value). Over amorphous materials of all sorts, they were 1% high and 2% for 50 bond lengths, and 1% high and 13% for 53 coordination numbers. No formation energy or thermal conductivity was compared.", "properties": {"density": {"bar": "met", "least_change_taken_as_resolved": "12%"}, "Young's modulus": {"bar": "missed, with an error in a change of 21% (23% among films), against a bar of 11% and 64% for predicting no change", "least_change_taken_as_resolved": "26%"}, "refractive index": {"bar": "missed, with an error in a change of 4.1% among films, against a bar of 3.5% and 19% for predicting no change", "least_change_taken_as_resolved": "7%"}, "dielectric constant κ": {"bar": "missed, with an error in a change of 37% (45% among films), against a bar of 15% and 90% for predicting no change", "least_change_taken_as_resolved": "57%"}, "mean bond length": {"bar": "missed, with an error in a change of 2.7% among films, against a bar of 2% and 22% for predicting no change", "least_change_taken_as_resolved": "4%"}, "mean coordination number": {"bar": "missed, with an error in a change of 13% (15% among films), against a bar of 10% and 69% for predicting no change", "least_change_taken_as_resolved": "17%"}}}, "atoms_in_the_cell": {"Ga": 4, "O": 61, "Sn": 21, "Zn": 13}, "density_g_per_cm3": 6.199, "youngs_modulus_gpa": 130.903, "mean_coordination": 5.263, "mean_bond_length_angstrom": 2.027, "formation_energy_ev_per_atom": -1.757, "bulk_modulus_gpa": 117.307, "shear_modulus_gpa": 49.81, "failures": [], "structure_from_the_learned_potential": {"cubic_cell_side_angstrom": 10.739, "positions_angstrom": {"Ga": [[4.27, 4.463, 10.216], [4.937, 1.162, 9.333], [2.646, 5.73, 4.573], [3.193, 0.953, 7.092]], "O": [[6.479, 9.158, 4.724], [7.065, 9.305, 7.987], [10.448, 6.009, 4.438], [6.024, 0.325, 10.65], [0.995, 2.012, 1.637], [5.972, 6.72, 7.85], [7.268, 0.687, 5.639], [0.199, 4.676, 6.718], [2.796, 7.84, 8.503], [9.365, 10.72, 10.364], [1.734, 10.689, 6.894], [10.54, 1.839, 4.801], [7.93, 2.576, 0.382], [7.642, 7.46, 10.578], [3.538, 5.995, 0.344], [3.643, 4.963, 8.481], [2.109, 6.534, 6.22], [4.24, 5.341, 5.645], [9.477, 10.175, 4.192], [2.823, 3.428, 0.34], [1.615, 4.141, 4.205], [0.393, 9.873, 1.842], [3.168, 1.99, 8.654], [6.727, 4.497, 2.546], [4.315, 0.031, 5.495], [5.928, 1.026, 3.112], [8.4, 6.953, 2.674], [9.602, 0.022, 7.236], [1.175, 5.265, 1.741], [5.729, 7.152, 2.448], [6.302, 4.023, 7.55], [6.086, 5.136, 10.552], [7.365, 9.763, 1.942], [5.722, 1.323, 7.536], [8.861, 5.182, 0.76], [8.482, 3.906, 5.906], [4.021, 9.597, 2.568], [3.509, 2.049, 2.837], [3.845, 4.893, 3.094], [6.849, 6.084, 5.118], [1.38, 10.477, 9.723], [0.415, 8.61, 6.187], [2.761, 7.379, 3.555], [8.437, 5.105, 8.764], [8.943, 7.063, 6.908], [10.521, 7.246, 0.815], [4.249, 8.371, 6.232], [3.415, 2.447, 5.986], [0.333, 2.414, 9.362], [8.203, 2.315, 8.41], [3.532, 0.505, 0.097], [5.314, 2.904, 9.872], [5.942, 3.085, 5.006], [10.049, 8.244, 9.171], [1.403, 10.596, 4.091], [8.719, 1.264, 2.47], [4.198, 10.328, 8.276], [4.897, 8.488, 10.512], [0.43, 5.681, 9.419], [9.714, 3.946, 3.049], [2.006, 8.343, 0.384]], "Sn": [[4.009, 6.617, 7.331], [10.71, 0.779, 2.934], [0.087, 6.687, 6.271], [7.178, 3.641, 9.596], [2.255, 3.549, 2.33], [7.255, 2.415, 6.626], [10.373, 3.848, 4.943], [9.319, 6.506, 9.955], [7.053, 6.123, 1.304], [5.829, 10.086, 6.694], [1.936, 1.702, 10.31], [4.559, 1.728, 4.466], [3.24, 9.354, 9.83], [5.615, 4.863, 4.151], [7.802, 0.572, 0.663], [7.488, 5.632, 6.974], [10.046, 5.857, 2.411], [0.064, 9.295, 10.736], [7.558, 10.691, 3.774], [1.636, 6.383, 0.079], [0.107, 10.603, 5.71]], "Zn": [[4.527, 0.648, 1.734], [9.731, 1.146, 8.77], [4.353, 8.882, 4.341], [8.963, 9.009, 7.705], [6.303, 8.047, 9.278], [8.174, 3.238, 2.177], [2.039, 9.188, 2.817], [3.867, 6.712, 2.096], [4.263, 3.622, 7.241], [2.308, 8.828, 6.805], [5.633, 8.98, 1.471], [0.317, 4.007, 8.454], [7.347, 7.614, 4.062]]}}, "structure_relaxed_by_dft": {"cubic_cell_side_angstrom": 10.719, "positions_angstrom": {"Ga": [[4.268, 4.454, 10.2], [4.93, 1.153, 9.318], [2.63, 5.715, 4.569], [3.194, 0.949, 7.069]], "O": [[6.454, 9.142, 4.721], [7.057, 9.285, 7.961], [10.455, 6.019, 4.42], [6.019, 0.307, 10.63], [0.997, 2.015, 1.627], [5.959, 6.704, 7.839], [7.241, 0.685, 5.619], [0.191, 4.665, 6.704], [2.772, 7.803, 8.527], [9.335, 10.683, 10.341], [1.719, 10.677, 6.891], [10.516, 1.836, 4.793], [7.909, 2.564, 0.384], [7.638, 7.456, 10.559], [3.548, 5.992, 0.345], [3.622, 4.956, 8.472], [2.104, 6.533, 6.223], [4.232, 5.334, 5.634], [9.465, 10.138, 4.186], [2.822, 3.424, 0.336], [1.605, 4.122, 4.196], [0.386, 9.873, 1.83], [3.159, 1.999, 8.633], [6.704, 4.482, 2.53], [4.292, 0.023, 5.477], [5.926, 1.016, 3.102], [8.394, 6.937, 2.67], [9.566, 0.045, 7.199], [1.183, 5.267, 1.72], [5.728, 7.134, 2.465], [6.284, 4.011, 7.537], [6.084, 5.136, 10.527], [7.372, 9.726, 1.944], [5.696, 1.312, 7.509], [8.86, 5.169, 0.75], [8.465, 3.894, 5.893], [4.016, 9.575, 2.552], [3.507, 2.052, 2.825], [3.828, 4.885, 3.075], [6.838, 6.061, 5.103], [1.377, 10.453, 9.705], [0.393, 8.602, 6.189], [2.756, 7.377, 3.565], [8.435, 5.091, 8.741], [8.919, 7.046, 6.899], [10.504, 7.245, 0.808], [4.239, 8.357, 6.243], [3.404, 2.45, 5.957], [0.317, 2.406, 9.36], [8.183, 2.302, 8.396], [3.526, 0.508, 0.092], [5.311, 2.895, 9.861], [5.943, 3.072, 4.984], [10.042, 8.23, 9.136], [1.416, 10.584, 4.079], [8.704, 1.265, 2.474], [4.19, 10.293, 8.268], [4.893, 8.456, 10.501], [0.44, 5.675, 9.384], [9.699, 3.949, 3.041], [2.016, 8.335, 0.422]], "Sn": [[3.995, 6.6, 7.325], [10.695, 0.79, 2.928], [0.082, 6.676, 6.265], [7.172, 3.638, 9.58], [2.255, 3.553, 2.319], [7.238, 2.404, 6.614], [10.346, 3.84, 4.934], [9.308, 6.498, 9.923], [7.05, 6.113, 1.302], [5.808, 10.042, 6.668], [1.929, 1.702, 10.289], [4.555, 1.719, 4.454], [3.24, 9.334, 9.828], [5.596, 4.85, 4.138], [7.788, 0.567, 0.673], [7.468, 5.618, 6.957], [10.042, 5.854, 2.402], [0.059, 9.278, 10.712], [7.554, 10.66, 3.771], [1.653, 6.383, 0.052], [0.112, 10.585, 5.691]], "Zn": [[4.519, 0.658, 1.727], [9.714, 1.13, 8.753], [4.31, 8.848, 4.333], [8.952, 8.998, 7.668], [6.298, 8.039, 9.262], [8.158, 3.232, 2.174], [2.037, 9.171, 2.789], [3.859, 6.722, 2.093], [4.24, 3.6, 7.244], [2.282, 8.809, 6.827], [5.632, 8.965, 1.477], [0.28, 3.993, 8.441], [7.304, 7.594, 4.042]]}}, "run_times": ["melt and quench on the learned potential PET-MAD-S 1.6 (with VASP's single points, to correct its pressure), 6 runs (99 atoms): 2,349 to 5,629 s each on 16 vCPUs (AMD EPYC, Intel Xeon).", "r²SCAN+rVV10 relaxation in VASP, 6 runs (99 atoms): 816 to 1,371 s each on 16 vCPUs (AMD EPYC, Intel Xeon).", "r²SCAN response to a field in VASP, 4 runs (99 atoms): 1,344 to 4,591 s each on 16 vCPUs (AMD EPYC, Intel Xeon).", "r²SCAN+rVV10 force constants in VASP, 4 runs (99 atoms): 1,485 to 1,866 s each on 16 vCPUs (AMD EPYC).", "r²SCAN+rVV10 elastic constants in VASP, 6 runs (99 atoms): 2,268 to 4,116 s each on 16 vCPUs (AMD EPYC, Intel Xeon).", "HSE06 levels in VASP, 4 runs (99 atoms): 343 to 951 s each on 16 vCPUs (AMD EPYC).", "r²SCAN optical spectrum in VASP, 4 runs (99 atoms): 1,143 to 2,379 s each on 16 vCPUs (AMD EPYC, Intel Xeon)."]}